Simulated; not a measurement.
{"formula": "MgRhSn3", "space_group": "C2/m", "property": "optical response and colour of a metal", "method": {"name": "r²SCAN", "program": "dft", "known_error": "In our tests on 21 metals, its reflectance near 633 nm missed the measured one by 4 percentage points in the median, but by 19 to 28 in copper, TiN and AuAl₂, and in an earlier test by 38 in VN."}, "notes": ["The spectrum is that of independent particles, without local fields or spin–orbit coupling. The free electrons' damping isn't calculated, but taken as 0.1 eV. The transitions between bands are smeared by 0.1 eV, and their lifetimes, which would smooth peaks and dips, are left out.", "A reflectance is a flat surface's at normal incidence, and the colour is that of its mirror reflection in daylight. They and ε are means over polarisations. The film is free-standing and has that mean ε, and the sunlight is AM1.5G. The sphere is far smaller than the wavelength, and a value for a range is a mean over photon energy.", "The lowest plasmon is taken as the first energy at which ε₁ rises through zero with an ε₂ under 2, or under 5 if that zero is sharp. The strongest peak of energy loss can lie far higher. Over 8 eV ε₁ often grazes zero, so the plasmon can be many eV wide, and another zero could have counted. Its energy hasn't been tested against measurement.", "The remaining notes are on the crystal's structure and ground state.", "r²SCAN puts grey tin, the reference for Sn, about 0.1 eV per atom too far below white tin, the metal (against the real difference in Mehl et al., arXiv:2010.07168). So a metal's formation energy can be about 0.1 eV too high for each Sn atom, as our fit to measured intermetallics also finds, with a wide scatter. That changes its energy above the hull only where elemental Sn is a competing phase."], "values": {"unscreened_plasma_energy_of_free_electrons_eV": 3.56, "least_unscreened_plasma_energy_over_polarisations_eV": 3.18, "polarisation_of_plasmon_and_onset": "in the direction in which the crystal conducts best", "lowest_plasmon_eV": 13.67, "interband_onset_eV": null, "reflectance_percent": {"450 nm": 59, "550 nm": 59, "633 nm": 60, "650 nm": 60}, "permittivity_at_633_nm": {"ε1": -0.75, "ε2": 26}, "interband_ε2": {"0.5 eV": 65, "0.75 eV": 50, "1 eV": 50, "1.25 eV": 38, "1.5 eV": 28, "2 eV": 25, "3 eV": 18, "5 eV": 6.5}, "plasmonic_quality_−ε1/ε2_at_633_nm": 0.03, "colour_CIELAB": {"L*": 81, "a*": 1, "b*": 0, "C*": 1}, "sunlight_absorbed_by_an_opaque_piece_percent": 38, "daylight_through_a_10_nm_film_percent": 18, "width_of_hyperbolic_range_eV": 0.0, "absorption_of_a_small_sphere_in_water_um2_per_um3": {"400 to 700 nm": 12, "700 to 1350 nm": 4.1}, "mean_interband_ε2_from_800_to_2500_nm": 45}, "structure": {"cell": {"a": 9.906, "b": 8.591, "c": 6.643, "beta": 125.7}, "sites": [["Mg", "4i", 0.056, 0, 0.254], ["Rh", "4i", 0.2642, 0, 0.1207], ["Sn", "4i", 0.4101, 0, 0.641], ["Sn", "8j", 0.2004, 0.1993, 0.7453]], "relaxed_in": "r²SCAN", "starting_structure": "a calculated one from the Alexandria database"}, "ground_state": {"method": "r²SCAN", "program": "dft", "energy_above_hull_meV_per_atom": 86, "magnetic_order": "none"}, "notes_on_the_results": {"notes": ["The free electrons' plasma energy is 3.56 eV (3.8 along b, 3.7 at 15° from c and 3.2 at 51° from a). The plasmon is given for light polarised in the direction in which the crystal conducts best. That polarisation's ε₁ first rises through zero at 0.71 eV, but with an ε₂ of 60 that is too damped to count as a plasmon. The lowest zero that is sharp, or has little loss, is the plasmon at 13.67 eV.", "For light polarised in the direction in which the crystal conducts best, the ε₂ of the transitions between bands is already over 1 at 0.3 eV, the lowest energy that is looked at, so no onset is given. A clear window, in which it stays under 1 just above the plasmon, is looked for only where the plasmon lies under 5 eV.", "At 633 nm, by axis, ε is −12 + 24i at 7° from a, −0.72 + 25i along b and 11 + 27i nearly perpendicular to the ab plane. Depending on the polarisation, the reflectance runs from 55 to 67%, a contrast of 13 points by the unrounded values.", "The absorption of a small sphere of it in water has no strong, clear peak between 0.5 and 5 eV, but rises to 75 μm² per μm³ by 5 eV. The sphere's plasmon needs ε₁ near −3.5 and a small ε₂.", "From 0.47 eV to 2.50 eV, ε₁ is negative for one polarisation and positive for another. But to count as hyperbolic it has to be larger in size than ε₂ in both, and no such range is 0.05 eV wide. Within that stretch it comes nearest at 1.86 eV, where ε is −12 + 26i at 8° from a and 12 + 26i nearly perpendicular to the ab plane."]}, "run_times": {"this_property": ["r²SCAN single point with independent-particle optics (10 atoms, 288 k-points, 144-point k-mesh for the optics, 145 bands, k·p interpolation between the k-points): 46 s on 16 vCPUs (AMD EPYC)."]}}